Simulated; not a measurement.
{"material": "amorphous SiO₂/largely crystalline HfO₂ with an oxide layer of Sm, at 3.6×10¹⁴ cations/cm²", "family": "thinner and thicker dipole layers between amorphous silica and largely crystalline hafnia", "design": {"dopant": "Sm", "codopant": null, "share": 50, "cations": 4}, "added_cations_1e14_per_cm2": {"Sm": 3.63}, "method": "Learned potentials made this structure. NEP89 quenched the two films, and PET-MAD relaxed them, and then, with every mass set to 25 u, melted the middle of the stack at 5000 K, held it at 3200 K for 4.5 ps, cooled it to 1400 K in 9 ps and then to 100 K, and relaxed it. r²SCAN in our DFT code at 500 eV (PAW, Γ point, dipole correction) then relaxed it for up to 12 steps, towards 0.12 eV/Å. Atoms tagged 0 stayed where the potentials put them, and those tagged 2 moved as one body. The undoped stacks' and crystalline oxides' values were calculated beforehand in our DFT code, with the same PAW files. A threshold shift is the vacuum step of a blank, which is the same stack with a layer of HfO₂, less this stack's. The learned potential is poor for open 4f shells, so it melted Y in place of Sm, and only the DFT relaxation tells the two apart. There Sm is trivalent, with its 4f electrons held in the core, so their levels are left out of the gap. The blank's layer has as many cations as this one. What HSE06 adds to the blank is taken from a blank with eight. No cell was tested for whether bonds still join the silica to the hafnia.", "check_against_measurements": "At this dose the method failed its check. With La, Al and Y, mean shifts from the blank were 0.165 V off, where predicting no shift gives 0.166, though the three came out in the measured order. From the stack with no layer, which wasn't the check's zero, they were 0.05 V off. The measured values were interpolated or scaled from other doses, and the other elements and quantities are unchecked at this one. No measured shift was compared for Sm.", "limits": "There is no silicon channel, gate metal or fixed charge, and the layer was put at the interface by hand. The potentials have no explicit long-range electrostatics. PET-MAD's energies favour large dipoles more than r²SCAN's do, so it probably exaggerates differences between layers. The slab's free faces can set its gap. The melt's height is fixed by an assumed volume for each oxide, which the added thickness mostly repeats.", "note": "This is one small glass. Its step scatters from glass to glass by 0.6 to 1.2 V, depending on the layer, so only the mean of many is a prediction. A state's shares are as our DFT code divides it among the atoms, and another division would give other shares.", "caution": "Some of these results are doubtful; see the notes after them.", "zero_of_the_shifts": "The blank only adds HfO₂ to HfO₂, which should shift nothing, yet its vacuum step lies 0.21 ± 0.05 V from that of the stack with no layer, for an unknown cause. So the zero of these shifts is unsure by about that much, and those from the blank were mostly more negative than the measured ones.", "threshold_shift_of_all_cells_V": {"mean": -0.344, "standard_error": 0.074, "cells": 128, "mean_from_the_stack_with_no_layer": -0.13}, "r2SCAN": {"vacuum_step_hafnia_less_silica_eV": -1.093, "slab_gap_eV": 4.018, "highest_filled_state_shares": {"O": 0.94, "Si": 0.0, "Hf": 0.06, "Sm": 0.0}, "lowest_empty_state_shares": {"O": 0.4, "Si": 0.0, "Hf": 0.59, "Sm": 0.0}, "threshold_shift_V": 0.408, "largest_force_left_eV_per_angstrom": 0.074, "dopants": {"Sm": {"effective_coordination_number": 4.82, "oxygen_bond_angstrom": 2.313, "share_of_its_oxygens_on_Si": 0.61, "share_of_its_oxygens_on_Hf": 0.61}}, "Si_O_Si_bridges": 41, "oxygens_on_one_Si": 14, "O_O_bonds": 0}, "structure_from_the_learned_potentials": {"cell_angstrom": [10.5, 10.5, 28.0], "elements": "O O O Si O Si Si Si O O O O O O Si O Si Si O O O O O O Si O Si O O Si Si Si O Si O O O Si Si O O O O O O O O Si O O O Si O Si O O O O O O Si O Si O Si O Si O Si O Si O O O O O O O Hf O O O O O O Hf Hf Hf O Hf O Hf O O Hf O O O O O O O O O O Hf O O Hf O O O O Hf O Hf Hf O O O O Hf O Hf O O Hf O O O Hf Hf O O Hf Hf Hf Hf O Hf Hf O O Hf O O O Sm O Sm O Sm O Sm", "tags": "1010001111111110011110001100010101011111001110111010111000000010011100001121121121221222111112221212112112221122111122222121122111112122222122211111111111", "positions_angstrom": [[5.359, 5.788, 10.962], [4.009, 0.845, 5.772], [1.829, 3.256, 14.369], [4.506, 9.771, 5.886], [3.148, 3.468, 6.239], [2.521, 4.906, 6.835], [4.38, 3.816, 8.712], [9.178, 2.959, 9.273], [4.394, 9.609, 17.637], [7.677, 6.28, 9.904], [9.854, 2.119, 12.429], [0.94, 7.159, 12.378], [3.878, 3.766, 10.246], [0.269, 4.564, 12.201], [8.452, 9.613, 15.732], [4.399, 2.02, 8.132], [7.486, 9.611, 6.078], [6.648, 9.874, 11.315], [2.175, 8.864, 16.749], [5.626, 10.252, 12.46], [7.21, 8.361, 11.581], [7.993, 0.663, 5.936], [10.472, 0.589, 6.321], [8.596, 8.468, 5.664], [3.696, 9.336, 16.17], [8.928, 6.467, 12.156], [9.773, 7.464, 6.219], [3.448, 8.718, 5.175], [9.188, 4.302, 8.349], [2.908, 3.153, 13.146], [3.411, 1.947, 6.834], [10.368, 6.047, 12.795], [0.634, 7.739, 5.33], [0.458, 3.057, 11.604], [2.069, 1.305, 7.492], [2.83, 8.868, 11.928], [2.853, 6.3, 10.854], [8.303, 7.362, 10.952], [3.892, 5.131, 11.182], [8.154, 2.904, 10.546], [2.666, 6.396, 6.127], [0.243, 10.16, 8.717], [9.341, 8.345, 10.2], [3.536, 4.558, 12.634], [4.171, 2.205, 13.445], [9.349, 5.873, 6.147], [5.955, 9.848, 9.822], [2.052, 7.654, 11.272], [1.356, 8.05, 9.853], [8.902, 1.745, 8.215], [7.874, 0.479, 11.417], [9.834, 4.478, 6.86], [5.818, 4.64, 8.668], [8.208, 1.979, 11.923], [0.147, 2.907, 10.027], [1.863, 9.152, 7.015], [10.144, 7.732, 7.796], [6.03, 9.548, 5.305], [9.42, 3.087, 6.055], [0.948, 4.583, 7.009], [9.185, 1.55, 6.615], [3.348, 5.159, 8.192], [6.12, 6.034, 9.539], [7.209, 9.273, 7.641], [2.166, 7.961, 5.901], [7.489, 2.528, 13.243], [0.027, 8.58, 9.13], [8.785, 4.095, 15.666], [1.078, 0.036, 7.377], [4.611, 9.432, 7.484], [5.838, 8.989, 8.439], [5.655, 7.423, 8.827], [9.161, 6.364, 17.048], [9.824, 9.453, 16.722], [1.696, 4.277, 22.772], [9.464, 2.489, 18.051], [2.849, 3.748, 18.391], [4.135, 0.768, 22.822], [9.584, 9.619, 18.697], [0.524, 0.524, 19.197], [1.731, 2.53, 20.816], [0.555, 4.327, 19.214], [1.695, 0.777, 22.769], [6.948, 7.771, 22.773], [2.885, 1.153, 18.43], [5.572, 4.271, 21.299], [0.324, 4.274, 21.297], [8.241, 6.02, 22.397], [7.115, 9.692, 16.644], [7.548, 2.479, 18.725], [8.175, 4.554, 18.703], [2.457, 5.857, 18.779], [1.227, 5.724, 17.136], [4.138, 4.27, 22.823], [5.572, 0.769, 21.3], [9.385, 0.773, 22.825], [3.108, 5.652, 14.931], [1.733, 9.522, 20.815], [8.219, 8.2, 18.82], [9.388, 4.272, 22.822], [3.915, 5.765, 17.405], [0.573, 8.201, 18.983], [9.704, 2.525, 21.007], [6.652, 6.518, 16.775], [4.486, 8.163, 15.385], [8.239, 9.52, 22.398], [9.709, 9.525, 21.009], [4.456, 2.52, 21.009], [6.393, 9.616, 18.504], [0.835, 3.061, 16.67], [6.982, 6.022, 20.814], [9.707, 6.022, 21.004], [3.122, 7.665, 19.206], [2.515, 4.219, 16.109], [5.815, 7.746, 19.2], [9.84, 4.457, 17.524], [8.238, 2.522, 22.4], [4.457, 9.519, 21.007], [6.984, 9.516, 20.816], [6.947, 4.274, 22.77], [1.697, 7.77, 22.766], [4.554, 2.514, 18.144], [1.733, 6.018, 20.81], [8.07, 6.074, 15.311], [8.819, 0.498, 14.972], [4.458, 6.02, 21.007], [0.321, 0.775, 21.299], [5.617, 0.949, 19.175], [3.499, 0.034, 15.152], [5.631, 3.874, 19.161], [2.453, 9.409, 18.777], [1.247, 2.372, 18.624], [9.389, 7.77, 22.819], [6.28, 5.174, 14.688], [0.324, 7.771, 21.294], [5.576, 7.769, 21.3], [2.988, 6.019, 22.395], [2.987, 2.521, 22.398], [4.137, 7.769, 22.823], [7.331, 6.449, 18.654], [2.989, 9.518, 22.397], [6.981, 2.52, 20.817], [6.944, 0.77, 22.77], [4.802, 6.283, 15.733], [6.456, 2.37, 17.051], [1.94, 2.48, 11.96], [8.082, 0.444, 18.878], [9.853, 2.37, 14.85], [4.193, 3.153, 16.192], [3.685, 0.002, 13.03], [10.147, 6.084, 14.409], [5.994, 2.912, 14.848], [8.526, 8.13, 15.006], [0.377, 7.54, 16.143]]}, "structure_after_r2SCAN": {"cell_angstrom": [10.5, 10.5, 28.0], "elements": "O O O Si O Si Si Si O O O O O O Si O Si Si O O O O O O Si O Si O O Si Si Si O Si O O O Si Si O O O O O O O O Si O O O Si O Si O O O O O O Si O Si O Si O Si O Si O Si O O O O O O O Hf O O O O O O Hf Hf Hf O Hf O Hf O O Hf O O O O O O O O O O Hf O O Hf O O O O Hf O Hf Hf O O O O Hf O Hf O O Hf O O O Hf Hf O O Hf Hf Hf Hf O Hf Hf O O Hf O O O Sm O Sm O Sm O Sm", "tags": "1010001111111110011110001100010101011111001110111010111000000010011100001121121121221222111112221212112112221122111122222121122111112122222122211111111111", "positions_angstrom": [[5.292, 5.771, 10.916], [4.009, 0.845, 5.772], [1.799, 3.062, 14.235], [4.506, 9.771, 5.886], [3.148, 3.468, 6.239], [2.521, 4.906, 6.835], [4.374, 3.789, 8.69], [9.198, 2.953, 9.248], [4.184, 9.297, 17.56], [7.644, 6.224, 9.813], [9.916, 1.884, 12.259], [0.871, 6.97, 12.401], [3.877, 3.704, 10.218], [0.216, 4.388, 12.097], [8.17, 9.29, 15.577], [4.399, 2.02, 8.132], [7.486, 9.611, 6.078], [6.654, 9.795, 11.294], [1.98, 8.688, 16.586], [5.703, 10.178, 12.499], [7.168, 8.263, 11.526], [7.993, 0.663, 5.936], [10.472, 0.589, 6.321], [8.596, 8.468, 5.664], [3.517, 9.145, 16.072], [8.902, 6.336, 11.995], [9.773, 7.464, 6.219], [3.448, 8.718, 5.175], [9.188, 4.302, 8.349], [2.896, 3.042, 13.043], [3.411, 1.947, 6.834], [10.267, 5.838, 12.704], [0.634, 7.739, 5.33], [0.489, 2.904, 11.501], [2.069, 1.305, 7.492], [2.782, 8.654, 11.923], [2.736, 6.143, 10.793], [8.269, 7.297, 10.864], [3.851, 5.059, 11.153], [8.181, 2.877, 10.519], [2.666, 6.396, 6.127], [0.243, 10.16, 8.717], [9.265, 8.348, 10.148], [3.516, 4.484, 12.613], [4.171, 2.11, 13.32], [9.349, 5.873, 6.147], [5.909, 9.83, 9.828], [1.955, 7.48, 11.268], [1.269, 7.972, 9.878], [8.902, 1.745, 8.215], [7.889, 0.382, 11.297], [9.834, 4.478, 6.86], [5.801, 4.617, 8.625], [8.266, 1.858, 11.811], [0.187, 2.827, 9.919], [1.863, 9.152, 7.015], [10.144, 7.732, 7.796], [6.03, 9.548, 5.305], [9.42, 3.087, 6.055], [0.948, 4.583, 7.009], [9.185, 1.55, 6.615], [3.348, 5.159, 8.192], [6.078, 6.009, 9.503], [7.209, 9.273, 7.641], [2.166, 7.961, 5.901], [7.634, 2.399, 13.175], [-0.008, 8.581, 9.132], [8.427, 3.822, 15.572], [1.078, 0.036, 7.377], [4.611, 9.432, 7.484], [5.838, 8.989, 8.439], [5.655, 7.423, 8.827], [8.908, 6.077, 16.922], [9.551, 9.159, 16.545], [1.422, 3.948, 22.626], [9.222, 2.169, 17.824], [2.614, 3.452, 18.272], [3.861, 0.439, 22.676], [9.339, 9.301, 18.522], [0.267, 0.217, 19.045], [1.457, 2.202, 20.669], [0.275, 3.978, 19.087], [1.421, 0.448, 22.622], [6.674, 7.443, 22.626], [2.635, 0.862, 18.261], [5.299, 3.942, 21.152], [0.05, 3.945, 21.15], [7.967, 5.692, 22.25], [6.862, 9.335, 16.531], [7.328, 2.153, 18.603], [7.936, 4.233, 18.593], [2.25, 5.57, 18.666], [0.976, 5.431, 17.081], [3.864, 3.941, 22.676], [5.298, 0.441, 21.153], [9.111, 0.444, 22.678], [2.73, 5.572, 14.888], [1.459, 9.193, 20.668], [7.974, 7.887, 18.698], [9.114, 3.943, 22.676], [3.674, 5.514, 17.262], [0.338, 7.916, 18.788], [9.43, 2.196, 20.86], [6.373, 6.197, 16.659], [4.268, 7.984, 15.225], [7.965, 9.191, 22.252], [9.435, 9.196, 20.862], [4.182, 2.191, 20.863], [6.159, 9.297, 18.398], [0.617, 2.843, 16.512], [6.709, 5.694, 20.667], [9.433, 5.694, 20.857], [2.878, 7.384, 19.093], [2.304, 4.002, 16.01], [5.568, 7.413, 19.066], [9.584, 4.182, 17.402], [7.964, 2.193, 22.253], [4.183, 9.19, 20.86], [6.71, 9.188, 20.669], [6.673, 3.945, 22.623], [1.423, 7.442, 22.62], [4.317, 2.218, 17.993], [1.46, 5.69, 20.664], [7.805, 5.816, 15.194], [8.471, 0.179, 14.81], [4.184, 5.691, 20.86], [0.048, 0.447, 21.153], [5.368, 0.638, 19.046], [3.41, -0.067, 15.148], [5.38, 3.558, 19.027], [2.211, 9.124, 18.649], [0.994, 2.067, 18.462], [9.115, 7.441, 22.672], [6.015, 5.025, 14.494], [0.05, 7.442, 21.148], [5.302, 7.44, 21.153], [2.714, 5.69, 22.248], [2.713, 2.193, 22.251], [3.863, 7.44, 22.676], [7.082, 6.131, 18.522], [2.715, 9.19, 22.25], [6.707, 2.192, 20.67], [6.67, 0.442, 22.623], [4.529, 6.086, 15.568], [6.234, 2.022, 16.957], [1.986, 2.374, 11.817], [7.848, 0.131, 18.755], [9.594, 2.076, 14.732], [4.025, 3.001, 16.084], [3.659, -0.146, 12.971], [9.925, 5.751, 14.285], [5.939, 2.708, 14.764], [8.256, 7.828, 14.825], [0.24, 7.246, 15.937]]}, "notes_on_the_results": {"known_limit": "Where our DFT code holds a lanthanide's 4f shell in the core, it uses pslibrary's PAW files with an added f projector. That projector was set by agreement with VASP, so a repeat in VASP isn't wholly independent. "}, "run_times": ["melt and quench of 2 cells with the learned potential PET-MAD, 64 runs (154 atoms): 2,962 to 6,970 s each on 4 vCPUs (AMD EPYC).", "r²SCAN relaxation in our DFT code, 128 runs (154 atoms): 125 to 928 s each on 16 vCPUs (AMD EPYC, Intel Xeon).", "HSE06 single point in our DFT code, 4 runs (154 atoms): 391 to 704 s each on 16 vCPUs (AMD EPYC, Intel Xeon)."]}